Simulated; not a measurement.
{"material": "amorphous Hf₆₀Sc₃₀Al₁₀ oxynitride with 31% N", "family": "amorphous high-κ oxides", "design": {"base": "Hf", "second": "Al", "second_percent": 10, "third": "Sc", "third_percent": 30, "fourth": null, "fourth_percent": 0, "nitrogen": 31}, "nominal_atomic_percent": {"Al": 3.91, "Hf": 23.45, "N": 18.88, "O": 42.03, "Sc": 11.73}, "method": "The learned potential PET-MAD-S 1.6 cooled 6 melts of about 100 atoms (starting temperature 4400 to 4500 K) at 98 to 300 K/ps, with its pressure corrected to DFT's, to 45% of their starting temperature, and then to 300 K in a few ps. r²SCAN+rVV10 then relaxed each glass's atoms and volume at 0 K. Springs kept the hot anions from pairing. So fast a quench leaves more disorder than a real glass has, and the composition may really crystallise or unmix. VASP then calculated the cells in r²SCAN+rVV10 at one k-point, without spin. A cell counts as relaxed if no force is over 0.15 eV/Å. A learned potential proposes how the ions follow a strain or a field, and directions in which it slides are pinned. That can leave one cell's modulus a fifth too high. The moduli are Voigt's averages, an upper bound. Neighbours are counted within 1.32 times the cation's usual distance to its three nearest anions, and their means are over the cations. The mean bond length averages each kind of bond's median. The formation energy is from the elements' crystals and molecules, whose runs had their own cutoff and k-meshes, with no correction. The electrons' responses are plain r²SCAN's. The spectrum is of independent electrons on a finer mesh, with the empty bands raised by HSE06's shift. Tauc's line is fitted where α is 30,000 to 200,000 per cm, and no gap is given where it ends well below the cells' lowest transitions. The index is at 633 nm, from ε∞ in a finite field, with that spectrum's dispersion.", "check_against_measurements": {"summary": "Against measurements on dense films and bulk glasses of oxides and oxynitrides, this method's mean error, and its root-mean-square error in a change, were: density 1% low and 5% (45 cases); Young's modulus 18% low and 21% (29 cases); index 1% high and 3% (34 cases); dielectric constant κ 3% low and 37% (76 cases); Tauc gap 13% low and 23% (31 cases, and 1 with no value). Over amorphous materials of all sorts, they were 1% high and 2% for 50 bond lengths, and 1% high and 13% for 53 coordination numbers. No formation energy or thermal conductivity was compared.", "properties": {"density": {"bar": "met", "least_change_taken_as_resolved": "12%"}, "Young's modulus": {"bar": "missed, with an error in a change of 21% (23% among films), against a bar of 11% and 64% for predicting no change", "least_change_taken_as_resolved": "26%"}, "refractive index": {"bar": "missed, with an error in a change of 4.1% among films, against a bar of 3.5% and 19% for predicting no change", "least_change_taken_as_resolved": "7%"}, "dielectric constant κ": {"bar": "missed, with an error in a change of 37% (45% among films), against a bar of 15% and 90% for predicting no change", "least_change_taken_as_resolved": "57%"}, "Tauc gap": {"bar": "missed, with an error in a change of 23%, against a bar of 9% and 39% for predicting no change", "least_change_taken_as_resolved": "26%"}, "mean bond length": {"bar": "missed, with an error in a change of 2.7% among films, against a bar of 2% and 22% for predicting no change", "least_change_taken_as_resolved": "4%"}, "mean coordination number": {"bar": "missed, with an error in a change of 13% (15% among films), against a bar of 10% and 69% for predicting no change", "least_change_taken_as_resolved": "17%"}}}, "density_g_per_cm3": {"mean": 7.662, "standard_error": 0.091, "cells": 6}, "youngs_modulus_gpa": {"mean": 154.722, "standard_error": 6.979, "cells": 6}, "refractive_index": {"mean": 2.277, "standard_error": 0.004, "cells": 4}, "static_dielectric_constant": {"mean": 20.836, "standard_error": 0.404, "cells": 4}, "tauc_gap_ev": {"mean": 3.802, "standard_error": 0.026, "cells": 4}, "mean_coordination": {"mean": 5.658, "standard_error": 0.092, "cells": 6}, "mean_bond_length_angstrom": {"mean": 2.105, "standard_error": 0.009, "cells": 6}, "formation_energy_ev_per_atom": {"mean": -3.036, "standard_error": 0.007, "cells": 6}, "reuss_lower_bound_on_youngs_modulus_gpa": 142.827, "neighbours": {"Al": {"N": {"number": 1.304, "median_distance_angstrom": 1.85}, "O": {"number": 2.913, "median_distance_angstrom": 1.789}}, "Hf": {"N": {"number": 2.17, "median_distance_angstrom": 2.129}, "O": {"number": 3.716, "median_distance_angstrom": 2.124}}, "N": {"Al": {"number": 0.265, "median_distance_angstrom": 1.85}, "Hf": {"number": 2.708, "median_distance_angstrom": 2.129}, "Sc": {"number": 0.947, "median_distance_angstrom": 2.158}}, "O": {"Al": {"number": 0.266, "median_distance_angstrom": 1.789}, "Hf": {"number": 2.079, "median_distance_angstrom": 2.124}, "Sc": {"number": 1.151, "median_distance_angstrom": 2.127}}, "Sc": {"N": {"number": 1.529, "median_distance_angstrom": 2.158}, "O": {"number": 4.143, "median_distance_angstrom": 2.127}}}, "spectrum": {"note": "Near and below the gap it includes the defect states that so fast a quench leaves.", "photon_energy_ev": [2.8, 3.3, 3.8, 4.3, 4.8, 5.3, 5.8, 6.3, 6.8], "epsilon_2": [0.0, 0.0, 0.041, 0.509, 1.727, 2.909, 3.938, 4.815, 5.365]}, "notes_on_the_results": {"remarks": ["3 of the 6 melts showed Bragg peaks at first, and ended amorphous only when cooled again, faster.", "HSE06's highest filled and lowest empty levels at Γ, which may be a defect's, lie 3.74, 3.91, 3.82, 3.98 eV apart in the cells. It puts the six levels on each side of the gap 0.89 eV further apart, on average, than r²SCAN does.", "Tauc's line is fitted to the cells' mean r²SCAN spectrum of independent electrons, raised by that much, where α is 30,000 to 200,000 cm⁻¹. α first reaches 10,000 cm⁻¹ at 3.95 eV and 100,000 cm⁻¹ at 4.65 eV.", "The cells' own indices are 2.285, 2.269, 2.284, 2.270, and those cells' mean density is 7.582 g/cm³."]}, "run_times": ["melt and quench on the learned potential PET-MAD-S 1.6 (with VASP's single points, to correct its pressure), 6 runs (97 to 102 atoms): 6,272 to 10,957 s each on 4 vCPUs (AMD EPYC).", "r²SCAN+rVV10 relaxation in VASP, 6 runs (97 to 102 atoms): 461 to 1,361 s each on 16 vCPUs (AMD EPYC, Intel Xeon).", "r²SCAN response to a field in VASP, 4 runs (97 to 102 atoms): 1,073 to 2,020 s each on 16 vCPUs (AMD EPYC, Intel Xeon).", "r²SCAN+rVV10 force constants in VASP, 4 runs (97 to 102 atoms): 679 to 1,096 s each on 16 vCPUs (AMD EPYC).", "r²SCAN+rVV10 elastic constants in VASP, 6 runs (97 to 102 atoms): 967 to 1,758 s each on 16 vCPUs (AMD EPYC, Intel Xeon).", "HSE06 levels in VASP, 4 runs (97 to 102 atoms): 186 to 407 s each on 16 vCPUs (Intel Xeon).", "r²SCAN optical spectrum in VASP, 4 runs (97 to 102 atoms): 547 to 1,031 s each on 16 vCPUs (AMD EPYC, Intel Xeon)."]}